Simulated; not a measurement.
{"formula": "Ag5ZnAl", "space_group": "Cmcm", "property": "electric field gradients and quadrupole couplings", "method": {"name": "r²SCAN", "program": "dft", "known_error": "In our tests on 74 crystals, 83 quadrupole couplings of various elements lay typically 10% from the measured ones, and within 25% four times in five, though small ones can be far off."}, "notes": ["The gradients are for atoms at rest. Vzz is the tensor's principal value of largest size. A coupling is the size of eQVzz/h, for the isotope's tabulated quadrupole moment Q (Stone, IAEA, INDC(NDS)-0833, 2021). A site's number counts its element's sites in the structure's order."], "caution": "Some of these results are doubtful; see the notes after them.", "structure": {"cell": {"a": 7.416, "b": 5.994, "c": 10.799}, "sites": [["Ag", "4c", 0, 0.0545, 0.25], ["Ag", "16h", 0.2, 0.3593, 0.1111], ["Zn", "4c", 0, 0.6337, 0.25], ["Al", "4a", 0, 0, 0]], "relaxed_in": "r²SCAN", "starting_structure": "a calculated one from the Alexandria database"}, "values": {"sites": {"Ag1": {"Vzz_1e21_V_per_m2": 2.09, "asymmetry": 0.0}, "Ag2": {"Vzz_1e21_V_per_m2": 4.25, "asymmetry": 0.68}, "Zn": {"Vzz_1e21_V_per_m2": -5.4, "asymmetry": 0.4, "isotope": "67Zn", "quadrupole_coupling_size_MHz": 15.9, "highest_NQR_line_MHz": 4.64}, "Al": {"Vzz_1e21_V_per_m2": 2.59, "asymmetry": 0.32, "Vzz_axis": "at 65° to its shortest bond (to Ag)", "isotope": "27Al", "quadrupole_coupling_size_MHz": 9.17, "highest_NQR_line_MHz": 2.7}}}, "ground_state": {"method": "r²SCAN", "program": "dft", "energy_above_hull_meV_per_atom": 66, "magnetic_order": "none"}, "notes_on_the_results": {"notes": ["By Löwdin's projections, Al's p orbital along the axis of Vzz holds 0.89 electrons, and the two across it 1.03 each on average. These counts move charge from anions to cations, so they compare only between sites with like neighbours, and to about 0.03 electron. In our tests an imbalance of under 0.2 electron followed the gradient poorly.", "At Ag1, Ag2 and Zn, a coarser mesh of k-points may change the gradient by up to a quarter, or by 0.04 × 10²¹ V/m² where it is small."]}, "run_times": {"this_property": ["r²SCAN single point with electric field gradients, 2 runs (14 atoms): 7 s (432 k-points) and 19 s (768 k-points) on 16 vCPUs (AMD EPYC).", "r²SCAN single point (14 atoms, 432 k-points): 16 s on 16 vCPUs (AMD EPYC).", "Together these used 11 vCPU-minutes."]}}